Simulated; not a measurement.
{"formula": "Ni3(AsO4)2", "space_group": "Cmce", "property": "effective masses", "method": {"name": "r²SCAN+U without spin–orbit coupling or phonons, as the bare bands' conductivity masses, averaged over each edge's carriers at 300 K", "program": "The DFT code and BoltzTraP2 26.3.1", "known_error": "We have no test on magnets, whose masses depend strongly on the functional and the U."}, "notes": ["A carrier's mass is the harmonic mean over directions.", "The distance to the next band is the least at one k-point, among the states within 0.1 eV of the edge.", "A density-of-states mass is that of one band with both spins which would hold as many carriers.", "The moments are held in their order, which a real crystal may have lost at 300 K. Another order, even of nearly the same energy, can halve or double a heavy mass.", "These masses can depend strongly on the U, and with the same U two codes differed by a quarter in one of our tests. Real carriers in such a crystal may hop as small polarons, which are left out.", "Coordinates of k are in the reciprocal axes of the conventional cell.", "The remaining notes are on the crystal's structure and ground state.", "In our tests on oxides of divalent Mn or Ni, the gap in r²SCAN with a U was mostly too narrow, by up to 1.8 eV.", "r²SCAN+U can choose the wrong magnetic order, or give one to a crystal that really has none."], "caution": "The crystal's structure or ground state is in some doubt; see the notes after the results.", "structure": {"cell": {"a": 5.929, "b": 11.277, "c": 8.177}, "sites": [["Ni", "4a", 0, 0, 0], ["Ni", "8e", 0.25, 0.1332, 0.25], ["As", "8f", 0, 0.1241, 0.6156], ["O", "8f", 0, 0.0021, 0.7487], ["O", "8f", 0, 0.2468, 0.7338], ["O", "16g", 0.2362, 0.1207, 0.5001]], "relaxed_in": "r²SCAN+U (U = 2.4 eV on Ni)", "starting_structure": "a measured one from the Crystallography Open Database"}, "values": {"electron_mass_mₑ": 0.39, "electron_masses_by_direction_mₑ": {"along b": 0.37, "along a": 0.39, "along c": 0.4}, "electron_density_of_states_mass_mₑ": 0.24, "effective_density_of_conduction_states_at_300_K_per_cm3": 3e+18, "conduction_bottom_at": "Γ", "distance_to_the_next_conduction_band_of_its_spin_eV": 0.56, "distance_to_the_conduction_bottom_of_the_other_spin_eV": 0.08, "hole_mass_mₑ": 2.5, "hole_masses_by_direction_mₑ": {"along a": 1.4, "along b": 2.7, "along c": 8.9}, "hole_density_of_states_mass_mₑ": 1.7, "effective_density_of_valence_states_at_300_K_per_cm3": 5.6e+19, "valence_top_at": "zone-boundary point k = (0, 1, 0)", "distance_to_the_next_valence_band_of_its_spin_eV": 0.01, "distance_to_the_valence_top_of_the_other_spin_eV": 0.14}, "ground_state": {"method": "r²SCAN+U", "program": "dft", "energy_above_hull_meV_per_atom": 0, "magnetic_order": "ferrimagnetic", "kind_of_order_is_decided_in_this_method": false}, "notes_on_the_results": {"notes": ["The remaining notes are on the crystal's structure and ground state.", "The magnetic order is undecided, since the lowest states are too close to rank with confidence."]}, "run_times": {"this_property": ["r²SCAN+U single point with band energies, 5 runs (26 atoms, 160 k-points, spin-polarised): from 49 s (bands at 48 k-points) to 2.0 min (bands at 320 k-points) on 16 vCPUs (AMD EPYC), summing to 7.3 min.", "BoltzTraP2, band interpolation and Boltzmann transport (26 atoms, 12 bands, 259 irreducible k-points): 5 s on 4 vCPUs (AMD EPYC).", "Together these used 2.0 vCPU-hours."]}}